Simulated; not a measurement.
{"formula": "Hf2N2S", "space_group": "P-3m1", "property": "infrared spectrum", "method": {"name": "r²SCAN, from the harmonic vibrations at Γ and the Born charges", "program": "dft", "known_error": "In our tests of r²SCAN on 200 measured infrared and Raman lines of 41 crystals, half of the frequencies were within 1.6% and nine in ten within 7%, soft ones worst, but no intensity was compared with a measurement."}, "notes": ["By symmetry, the optical modes are 2A1g + 2Eg, seen in Raman spectra alone; and 2A2u + 2Eu, seen in infrared spectra alone.", "The lines are at their harmonic, transverse frequencies. Stability away from Γ wasn't calculated. Intensities are areas, averaged over directions and for a mole of the formula as it's written. A relative one has the largest as 100, and is null where symmetry forbids the line. Brackets give the direction of the field that is absorbed. Only the main shares of the kinetic energy are given. A line with no motion named may still stretch bonds.", "The values leave out spin–orbit coupling.", "The remaining notes are on the crystal's structure and ground state.", "A real form can lie above another if it is made at high pressure or temperature. DFT can also misrank two forms, as r²SCAN puts rutile above anatase, and hcp Co above bcc.", "The gap in r²SCAN is typically 20 to 30% too narrow, by our tests."], "caution": "The crystal's structure or ground state is in some doubt; see the notes after the results.", "values": {"infrared_active_lines": 4, "strongest_line_cm-1": 524, "its_intensity_km_per_mol": 4352, "total_intensity_km_per_mol": 7058, "highest_polar_longitudinal_frequency_cm-1": 696, "lines": [{"frequency_cm-1": 121, "symmetry": "Eg", "relative_intensity": null, "raman_active": true, "kinetic_energy": "Hf 98%"}, {"frequency_cm-1": 168, "symmetry": "Eu (⊥ c)", "relative_intensity": 15, "raman_active": false, "kinetic_energy": "S 92%"}, {"frequency_cm-1": 202, "symmetry": "A1g", "relative_intensity": null, "raman_active": true, "kinetic_energy": "Hf 100%"}, {"frequency_cm-1": 226, "symmetry": "A2u (∥ c)", "relative_intensity": 25, "raman_active": false, "kinetic_energy": "S 80%"}, {"frequency_cm-1": 524, "symmetry": "Eu (⊥ c)", "relative_intensity": 100, "raman_active": false, "kinetic_energy": "N 93%", "motion": "stretches Hf–N"}, {"frequency_cm-1": 548, "symmetry": "A2u (∥ c)", "relative_intensity": 23, "raman_active": false, "kinetic_energy": "N 85%", "motion": "stretches Hf–N"}, {"frequency_cm-1": 603, "symmetry": "A1g", "relative_intensity": null, "raman_active": true, "kinetic_energy": "N 100%", "motion": "stretches Hf–N"}, {"frequency_cm-1": 620, "symmetry": "Eg", "relative_intensity": null, "raman_active": true, "kinetic_energy": "N 98%", "motion": "stretches Hf–N"}]}, "structure": {"cell": {"a": 3.579, "c": 6.418}, "sites": [["Hf", "2d", "1/3", "2/3", 0.2966], ["N", "2d", "1/3", "2/3", 0.6342], ["S", "1a", 0, 0, 0]], "relaxed_in": "r²SCAN", "starting_structure": "a calculated one from the Materials Project"}, "ground_state": {"method": "r²SCAN", "program": "dft", "energy_above_hull_meV_per_atom": 15, "magnetic_order": "none"}, "notes_on_the_results": {"notes": ["The Born charges, as means over directions and each element's atoms, are 4.99 for Hf, −3.64 for N and −2.70 for S.", "The remaining notes are on the crystal's structure and ground state.", "The crystal lies 15 meV per atom above another structure of this formula, one built by analogy with a form of Zr₂N₂S, in space group P6_3/mmc."]}, "run_times": {"this_property": ["r²SCAN DFPT Γ-point phonons, permittivity and Born charges with their ground state (5 atoms, 243 k-points, 243-point k-mesh for the density and further k-points of its own for the field's response): 32 s on 4 vCPUs (AMD EPYC)."]}}